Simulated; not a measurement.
{"formula": "Co4Nb2O9", "space_group": "P-3c1", "property": "relaxed structure and ground state", "method": {"name": "B3LYP", "program": "dft", "in_general": "The crystal is relaxed with density functional theory in a plane-wave PAW code, using B3LYP, a hybrid functional that was fitted to molecules, with a fifth of exact exchange, with spin. DFT starts from a learned potential's guess (PET-MAD or PET-OMat) where that lies near the starting structure, and from the starting structure too where the guess goes far. A few collinear magnetic orders are tried wherever a moment survives, and the relaxation keeps the starting symmetry unless such an order lowers it. All this is at 0 K, for perfectly ordered crystals, without zero-point energy, spin–orbit coupling, a Hubbard U or long-range dispersion forces. Here r²SCAN relaxes each crystal first and searches its magnetic orders. B3LYP then relaxes it again on a coarser k-mesh, and its energy is corrected to the usual mesh by the change that r²SCAN shows between the two. In HSE06, where we tested it, that leaves an error of about 2 meV per atom in an insulator, and up to 20 in a metal. Where both functionals give a crystal no moments and a gap of over 0.15 eV, and r²SCAN shows that the coarser mesh displaces its structure, that is corrected in the same way.", "caveats": ["The hcp Co that was compared keeps the crystal's symmetry. In our tests in HSE06, a state of its d orbitals with lower symmetry lay up to 0.11 eV per atom below that, though still above fcc Co."]}, "notes": ["The hcp Co that was compared keeps the crystal's symmetry. In our tests in HSE06, a state of its d orbitals with lower symmetry lay up to 0.11 eV per atom below that, though still above fcc Co."], "values": {"volume_Å3_per_atom": 11.2, "density_g_per_cm3": 5.59, "formation_energy_eV_per_atom": -2.182, "band_gap_eV": 3.5, "least_direct_gap_eV": 3.52, "magnetic_order": "antiferromagnetic", "net_spin_moment_μB_per_formula_unit": 0.0, "largest_atomic_spin_moment_μB": 2.6}, "structure": {"cell": {"a": 5.216, "c": 14.263}, "sites": [["Co", "4d", "1/3", "2/3", 0.015], ["Co", "4d", "1/3", "2/3", 0.3031], ["Nb", "4c", 0, 0, 0.1414], ["O", "6f", 0.2868, 0, 0.25], ["O", "12g", 0.0211, 0.338, 0.9157]], "relaxed_in": "B3LYP", "starting_structure": "a measured one from the Crystallography Open Database", "before_relaxation": {"space_group": "P-3c1", "cell": {"a": 5.174, "c": 14.146}, "sites": [["Co", "4d", "1/3", "2/3", 0.0138], ["Co", "4d", "1/3", "2/3", 0.307], ["Nb", "4c", 0, 0, 0.1422], ["O", "6f", 0.2876, 0, 0.25], ["O", "12g", 0.0235, 0.3414, 0.9153]]}}, "measured": ["Measured at 297 K: a = 5.174 Å and c = 14.146 Å (Acta Crystallographica E, 2006; COD 2208889). The relaxed volume is 2.5% larger. In the measured cell, the relaxed fractional coordinates put every atom within 0.06 Å of its measured place."], "notes_on_the_results": {"notes": ["Relaxed Co₄Nb₂O₉: space group P-3c1, 30 atoms in the primitive cell, 11.20 Å³ per atom, 5.59 g/cm³", "Neighbours: Co1 has 6 O (3 at 2.09 and 3 at 2.19 Å) [CoO₆ octahedron, angles 83 to 99°]. Co2 has 6 O (3 at 2.02 and 3 at 2.32 Å) [CoO₆ octahedron, uneven bonds, angles 77 to 107°]. Nb has 6 O (3 at 1.89 and 3 at 2.15 Å) [NbO₆ octahedron, uneven bonds, angles 74 to 103°]. O1 has 2 Co at 2.02 Å and 2 Nb at 2.15 Å. O2 has 1 Nb at 1.89 Å and 3 Co (1 at 2.09, 1 at 2.19 and 1 at 2.32 Å). The shortest Co–Co distance is 3.02 Å, Nb–Nb 3.10 Å and Co–Nb 3.11 Å.", "Formation energy: −2.182 eV per atom, from ferromagnetic fcc Co (space group Fm-3m; B3LYP puts this form 191 meV per atom lower than hcp Co), bcc Nb (space group Im-3m) and O₂ molecules.", "Magnetism: antiferromagnetic, with no net moment. Spins are parallel out to 3.04 Å, and opposed in all of the Co2–Co2 pairs at 3.37 Å and in none of the Co1–Co2 pairs at 3.97 Å. The spins form (001) layers 1.5 to 2.8 Å apart, three up and three down. The moments within atomic spheres, whose radii are about 0.4 of each atom's shortest bond and so grow with it, are Co1 ±2.60, Co2 ±2.55, O2 ±0.08 μB. r²SCAN searched the magnetic orders from 53 collinear starts, and its best with opposed spins was then relaxed in B3LYP, as were parallel spins. In B3LYP it lies 3.4 meV per Co below them. In r²SCAN itself, the best order with opposed spins lies 2.7 meV per Co below parallel spins.", "r²SCAN had relaxed the crystal to 10.76 Å³ per atom.", "Band gap (B3LYP): 3.50 eV, indirect, from K to L. The least direct gap is 3.52 eV, at M. On this structure r²SCAN's gap is 1.08 eV, and direct, at A."]}, "run_times": {"this_calculation": ["The learned potential PET-OMat, first guess at the structure, which DFT may not use (30 atoms): 7 s on 4 vCPUs (Intel Xeon).", "r²SCAN single point, 13 runs (30 atoms): from 15 s (36 k-points, spin-polarised) to 51 s (50 k-points, spin-polarised, light settings) on 4 vCPUs, summing to 6.3 min.", "r²SCAN single point, 45 runs (spin-polarised): from 6 s (30 atoms, 50 k-points, light settings) to 64 s (60 atoms, 36 k-points, light settings) on 16 vCPUs, summing to 14 min.", "r²SCAN relaxation (30 atoms, 72 k-points, spin-polarised, 7 steps): 40 s on 16 vCPUs (AMD EPYC).", "r²SCAN single point, 5 runs (30 atoms, 50 k-points, spin-polarised, light settings): 21 to 65 s each on 16 vCPUs (AMD EPYC), summing to 3.0 min.", "B3LYP single point, 2 runs (30 atoms, 36 k-points, spin-polarised): 46 s to 2.2 min each on 32 vCPUs.", "PBEsol+U single point, 4 runs (30 atoms, 9 k-points, spin-polarised): 6 to 7 s each on 4 vCPUs (AMD EPYC), summing to 27 s.", "PBEsol+U search for the lowest filling of the orbitals, 2 runs (30 atoms, 9 k-points, spin-polarised, light settings): 1.9 to 2.1 min each on 4 vCPUs (AMD EPYC).", "B3LYP single point, 2 runs (30 atoms, 36 k-points, spin-polarised): 95 s to 2.9 min each on 32 vCPUs.", "B3LYP relaxation, 2 runs (30 atoms, 36 k-points, spin-polarised, 7 steps): 2.3 to 6.3 min each on 32 vCPUs.", "r²SCAN single point with band energies, 2 runs (30 atoms, 144 k-points, spin-polarised): 20 s (bands at 38 k-points) and 23 s (bands at 51 k-points) on 16 vCPUs (AMD EPYC).", "B3LYP single point with band energies (30 atoms, 36 k-points, bands at 2 k-points, spin-polarised): 89 s on 16 vCPUs (AMD EPYC).", "Together these used 15 vCPU-hours."]}}